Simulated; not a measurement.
{"formula": "As2O3", "space_group": "P2_1/c", "property": "band gap", "method": {"name": "HSE06, without phonons or spin–orbit coupling, but for the values that name the coupling", "program": "dft"}, "notes": ["HSE06's band edges were sought on its k-mesh, at points where the ground state's bands lie at or near their edges, and where its own levels pointed to a narrower gap. So a place that symmetry doesn't fix is usually taken from those bands, and is only rough.", "Coordinates of k are in the reciprocal axes of the conventional cell.", "The remaining notes are on the crystal's structure and ground state.", "A real form can lie above another if it is made at high pressure or temperature. DFT can also misrank two forms, as r²SCAN puts rutile above anatase, and hcp Co above bcc."], "caution": "The crystal's structure or ground state is in some doubt; see the notes after the results.", "values": {"band_gap_eV": 4.45, "gap_type": "indirect", "valence_top_at": "Γ", "conduction_bottom_at": "near k = (0.5, 0.33, 0)", "least_direct_gap_eV": 4.7, "least_direct_gap_at": "Γ", "band_gap_with_spin_orbit_eV": 4.44}, "measured": ["Measured: band gap 4.0 eV (monoclinic)."], "structure": {"cell": {"a": 8.027, "b": 4.553, "c": 10.67, "beta": 124.91}, "sites": [["As", "4e", 0.0542, 0.2282, 0.3755], ["As", "4e", 0.4208, 0.673, 0.3057], ["O", "4e", 0.0958, 0.611, 0.8145], ["O", "4e", 0.1675, 0.6377, 0.1314], ["O", "4e", 0.4606, 0.0525, 0.2865]], "relaxed_in": "r²SCAN+rVV10", "starting_structure": "a measured one from the Crystallography Open Database"}, "ground_state": {"method": "r²SCAN+rVV10", "program": "dft", "energy_above_hull_meV_per_atom": 7, "band_gap_eV": 3.63, "magnetic_order": "none"}, "notes_on_the_results": {"notes": ["The gap with spin–orbit coupling is HSE06's, less the 0.01 eV that the coupling takes from the gap in r²SCAN on this structure.", "The remaining notes are on the crystal's structure and ground state.", "The crystal lies 7 meV per atom above another structure of this formula, a measured one (COD 9009693) in space group P2_1/c too but with its atoms arranged differently."], "on_the_method": {"known_error": "In our tests on crystals other than halides to which it gave 4 to 6 eV, HSE06 missed 14 measured band gaps by 0.4 eV on average, nearly always too narrow, and 28 edges of absorption by as much, either way."}}, "run_times": {"this_property": ["HSE06 single point with band energies (20 atoms, 16 k-points, bands at 1 k-point): 35 s on 16 vCPUs (Intel Xeon).", "r²SCAN single point, 2 runs (20 atoms): 7 s (32 k-points) and 23 s (120 k-points) on 4 vCPUs.", "r²SCAN single point with band energies (20 atoms, 32 k-points, bands at 93 k-points): 8 s on 16 vCPUs (AMD EPYC).", "r²SCAN single point with band energies (20 atoms, 32 k-points, bands at 28 k-points): 29 s on 4 vCPUs (Intel Xeon Platinum 8488C).", "r²SCAN+SOC single point with band energies (20 atoms, 32 k-points, with a search for the band edges over many further k-points): 19 s on 16 vCPUs (AMD EPYC).", "Together these used 20 vCPU-minutes.", "Of these, the runs added for a study of the band edges with spin–orbit coupling (methods run: r²SCAN, r²SCAN+SOC) used 11 vCPU-minutes.", "A calculation may also rest on runs that weren't added for it."]}}